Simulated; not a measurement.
{"formula": "KCuS", "space_group": "Pnma", "property": "Seebeck coefficient against doping and temperature", "of": {"carriers": "electrons"}, "method": {"name": "Boltzmann equation at a constant relaxation time, on HSE06's bands with spin–orbit coupling, as our own script fitted them to its levels and r²SCAN's", "program": "The DFT code and BoltzTraP2 26.3.1", "known_error": "In our only tests with gaps over 1 eV in r²SCAN, on three oxides and TiCoSb, whose gaps reach 2.2 eV, it fell short of all 14 measured coefficients, typically by a third. Our checks add no k-points between the lines that a note describes, so a value can occasionally be off by several times what they show, above all where many bands cross near an edge, as in a supercell."}, "notes": ["Each mass is that of one parabolic band with as many electrons and the same conductivity or Seebeck coefficient.", "The values without an axis are for grains of all orientations side by side.", "While one sign of carrier conducts, the coefficient depends on how the relaxation time changes with energy, and not on its length. The second set of values has scattering in proportion to the density of states, which in doped crystals missed measurements by more, nearly always falling short, and sometimes had the wrong sign.", "Doping only moves the Fermi level in the static crystal's bands, which is crude at 10²¹ per cm³. Phonon drag and polarons are left out, and whether the crystal can be so doped or so heated isn't calculated.", "The remaining notes are on the crystal's structure and ground state.", "A real form can lie above another if it is made at high pressure or temperature. DFT can also misrank two forms, as r²SCAN puts rutile above anatase, and hcp Co above bcc.", "r²SCAN+rVV10 puts Cu's and Ag's filled d levels too high, so such a compound's gap is typically 0.6 to 1.1 eV too narrow, and can close."], "values": {"net_doping_per_cm3": [1e+18, 1e+19, 1e+20, 1e+21], "seebeck_coefficient_microvolt_per_K": {"300 K": [-455, -261, -96, -33], "600 K": [-550, -353, -173, -64], "900 K": [-614, -417, -230, -91]}, "seebeck_coefficient_with_scattering_by_density_of_states_microvolt_per_K": {"300 K": [-412, -220, -62, -15], "600 K": [-494, -298, -115, -23], "900 K": [-544, -347, -158, -36]}, "seebeck_coefficient_by_axis_microvolt_per_K": {"a": {"300 K": [-461, -266, -96, -7], "600 K": [-547, -350, -165, -34], "900 K": [-599, -402, -210, -63]}, "b": {"300 K": [-455, -260, -97, -34], "600 K": [-551, -355, -175, -66], "900 K": [-617, -420, -232, -93]}, "c": {"300 K": [-453, -259, -93, -39], "600 K": [-547, -350, -170, -71], "900 K": [-614, -417, -231, -98]}}, "conductivity_over_relaxation_time_1e18_per_ohm_m_s": {"300 K": [0.051, 0.5, 4.9, 40], "600 K": [0.048, 0.48, 4.7, 39], "900 K": [0.046, 0.46, 4.5, 38]}, "conductivity_over_relaxation_time_by_axis_1e18_per_ohm_m_s": {"a": {"300 K": [0.018, 0.18, 1.8, 10], "600 K": [0.018, 0.18, 1.7, 10], "900 K": [0.016, 0.16, 1.5, 9.6]}, "b": {"300 K": [0.11, 1.1, 10, 89], "600 K": [0.1, 1.0, 10, 87], "900 K": [0.098, 0.98, 9.6, 83]}, "c": {"300 K": [0.027, 0.27, 2.6, 21], "600 K": [0.025, 0.25, 2.4, 21], "900 K": [0.024, 0.24, 2.3, 20]}}, "fermi_level_above_the_conduction_band_bottom_eV": {"300 K": [-0.07, -0.01, 0.1, 0.38], "600 K": [-0.2, -0.08, 0.07, 0.37], "900 K": [-0.35, -0.17, 0.03, 0.35]}, "conductivity_mass_in_electron_masses": {"300 K": [0.56, 0.56, 0.58, 0.7], "600 K": [0.58, 0.58, 0.6, 0.72], "900 K": [0.61, 0.61, 0.63, 0.75]}, "seebeck_mass_in_electron_masses": {"300 K": [0.74, 0.74, 0.74, 1.1], "600 K": [0.78, 0.78, 0.81, 1.1], "900 K": [0.85, 0.85, 0.89, 1.1]}, "highest_power_factor_over_relaxation_time_1e10_W_per_m_K2_s": {"300 K": 5.2, "600 K": 18, "900 K": 33}, "doping_at_that_power_factor_per_cm3": {"300 K": 5e+20, "600 K": 5e+20, "900 K": 6e+20}, "seebeck_coefficient_at_that_power_factor_microvolt_per_K": {"300 K": -48, "600 K": -87, "900 K": -116}, "with_a_coefficient_of_at_least_100_microvolt_per_K": {"highest_power_factor_over_relaxation_time_1e10_W_per_m_K2_s": {"300 K": 4.7, "600 K": 17}, "doping_at_that_power_factor_per_cm3": {"300 K": 5e+19, "600 K": 4e+20}, "seebeck_coefficient_at_that_power_factor_microvolt_per_K": {"300 K": -133, "600 K": -101}}, "gap_of_these_bands_eV": 2.93}, "structure": {"cell": {"a": 10.629, "b": 5.224, "c": 6.179}, "sites": [["K", "4c", 0.1556, 0.25, 0.4791], ["Cu", "4a", 0, 0, 0], ["S", "4c", 0.4114, 0.25, 0.7278]], "relaxed_in": "r²SCAN+rVV10", "starting_structure": "a calculated one from the Materials Project"}, "ground_state": {"method": "r²SCAN+rVV10", "program": "dft", "energy_above_hull_meV_per_atom": 24, "magnetic_order": "none"}, "notes_on_the_results": {"notes": ["The bands are r²SCAN's, corrected by a fit to HSE06's own levels at 38 k-points. Near the edges the fit misses a point that is left out of it by about 4 meV, on average.", "The bands have a gap of 2.93 eV, against a gap of 1.91 eV in r²SCAN with spin–orbit coupling.", "Within 0.3 eV of their bottom, the conduction bands have minima at Γ (one valley) and at Γ (one valley, 0.22 eV higher).", "The sums count the calculated bands' states within 1.2 eV of the band edges, with BoltzTraP2's limit on the Fermi function's argument (fd._FD_XMAX) set to 60. For the second set, our script finds the mean squared velocity at each energy in bins of 0.005 meV, on up to eight randomly shifted k-meshes.", "BoltzTraP2 interpolated the bands from 327 k-points that symmetry leaves distinct, and misses further points near the edges by about 1 meV. The crystal's lattice planes lie up to 10.6 Å apart, so each k-point near a band edge was put on a line of 12 across the zone, at right angles to those planes. As a check, the sums were repeated with lines of half as many, and with a Fourier series that is smoother from one line to the next, each time with other random shifts. That changes the given tables of Seebeck coefficients and conductivities by 4% or less, with a coefficient's size taken as at least 86 μV/K and at most 500.", "The highest power factor is sought among the dopings of 10¹⁷ to 10²¹ per cm³ that give the coefficient the carriers' own sign, and leave the Fermi level within 0.5 eV of the gap. At 300 and 600 K its coefficient is under 100 μV/K in size, so the carriers' own conduction of heat would leave a poor thermoelectric.", "The remaining notes are on the crystal's structure and ground state.", "Another structure of this formula, one from Alexandria in space group Cmcm, lies 12 meV per atom below the crystal."]}, "run_times": {"this_property": ["r²SCAN single point, 2 runs (12 atoms): 11 s (36 k-points) and 14 s (108 k-points) on 4 vCPUs (AMD EPYC).", "r²SCAN single point with band energies (12 atoms, 36 k-points, bands at 67 k-points): 7 s on 16 vCPUs (AMD EPYC).", "r²SCAN single point with band energies (12 atoms, 36 k-points, bands at 15 k-points): 12 s on 4 vCPUs (AMD EPYC).", "r²SCAN+SOC single point with band energies, 5 runs (12 atoms, 36 k-points): from 13 s (bands at 8 k-points) to 64 s (bands at 85 k-points) on 16 vCPUs, summing to 3.0 min.", "Gaussian-process model of a hybrid's correction to the bands, 3 runs: 1 to 2 s each on 4 vCPUs (AMD EPYC), summing to 5 s.", "HSE06+SOC single point with band energies, 3 runs (12 atoms, 18 k-points, light settings): from 45 s (bands at 9 k-points) to 1.7 min (bands at 12 k-points) on 32 vCPUs, summing to 3.2 min.", "r²SCAN+SOC single point with band energies (12 atoms, 36 k-points, bands at 85 k-points): 54 s on 16 vCPUs (Intel Xeon).", "BoltzTraP2, band interpolation and Boltzmann transport, 3 runs (12 atoms, 13 bands): from 13 s (276 irreducible k-points) to 16 s (327 irreducible k-points) on 4 vCPUs (AMD EPYC), summing to 43 s.", "BoltzTraP2, band interpolation and search for valleys (12 atoms, 13 bands, 248 irreducible k-points): 3 s on 4 vCPUs (AMD EPYC).", "Together these used 2.9 vCPU-hours."]}}